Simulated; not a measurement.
{"material": "amorphous SiO₂/largely crystalline HfO₂ with an oxide layer of Sr", "family": "dipole layers between amorphous silica and largely crystalline hafnia", "design": {"dopant": "Sr", "codopant": null, "share": 50}, "added_cations_1e14_per_cm2": {"Sr": 7.26}, "method": "Learned potentials made this structure. NEP89 quenched the two films, and PET-MAD relaxed them, and then, with every mass set to 25 u, melted the middle of the stack at 5000 K, held it at 3200 K for 4.5 ps, cooled it to 1400 K in 9 ps and then to 100 K, and relaxed it. r²SCAN at 500 eV (PAW, Γ point, dipole correction) then relaxed it for up to 12 steps, towards 0.12 eV/Å. Atoms tagged 0 stayed where the potentials put them, and those tagged 2 moved as one body. The undoped stacks' and crystalline oxides' values were calculated beforehand in the DFT code, with the same PAW files. A threshold shift is the vacuum step of a blank, which is the same stack with a layer of HfO₂, less this stack's.", "check_against_measurements": "This method missed its check: for six elements, differences between mean shifts were 0.32 V off, where 0.25 was allowed and predicting no change gives 0.44. That supports a large change's direction, and not its size. The other quantities are unchecked. Measured with Sr alone, in other stacks: the most negative of five caps of unknown dose (Kirsch et al., Applied Physics Letters, 2008), whose shifts were 0.25 to 0.6 V in size (Sivasubramani et al., VLSI Symposium 2007).", "limits": "There is no silicon channel, gate metal or fixed charge, and the layer was put at the interface by hand. The potentials have no explicit long-range electrostatics. PET-MAD's energies favour large dipoles more than r²SCAN's do, so it probably exaggerates differences between layers. The slab's free faces can set its gap. The melt's height is fixed by an assumed volume for each oxide, which the added thickness mostly repeats.", "note": "This is one small glass. Its step scatters from glass to glass by 0.6 to 1.2 V, depending on the layer, so only the mean of many is a prediction. A state's shares are as the DFT code divides it among the atoms, and another division would give other shares.", "zero_of_the_shifts": "The blank only adds HfO₂ to HfO₂, which should shift nothing, yet its vacuum step lies 0.26 ± 0.05 V from that of the stack with no layer, for an unknown cause. So the zero of these shifts is unsure by about that much, and those from the blank were mostly more negative than the measured ones.", "threshold_shift_of_all_cells_V": {"mean": -1.185, "standard_error": 0.085, "cells": 127, "mean_from_the_stack_with_no_layer": -0.909}, "r2SCAN": {"vacuum_step_hafnia_less_silica_eV": -1.302, "slab_gap_eV": 3.704, "highest_filled_state_shares": {"O": 0.96, "Si": 0.03, "Hf": 0.0, "Sr": 0.02}, "lowest_empty_state_shares": {"O": 0.37, "Si": 0.0, "Hf": 0.63, "Sr": 0.0}, "threshold_shift_V": -0.475, "largest_force_left_eV_per_angstrom": 0.106, "dopants": {"Sr": {"effective_coordination_number": 5.68, "oxygen_bond_angstrom": 2.573, "share_of_its_oxygens_on_Si": 0.63, "share_of_its_oxygens_on_Hf": 0.51}}, "Si_O_Si_bridges": 39, "oxygens_on_one_Si": 18, "O_O_bonds": 0}, "structure_from_the_learned_potentials": {"cell_angstrom": [10.5, 10.5, 30.0], "elements": "O O Si O Si Si Si O O O O Si O O O O O O O Si O Si O Si O Si Si O O Si O Si O O O O O Si O O Si O Si Si O O Si O O O O Si Si O O O Si O Si O O O O O O O O Si O Si Si O O O O O Hf O O Hf Hf Hf O O Hf O O O O O Hf O O Hf Hf Hf Hf O O O O O Hf O Hf O O O Hf O O O O O O O Hf Hf Hf Hf Hf O Hf Hf O O O O O O Hf O O Hf O O O Hf O O Hf O O O O O O O Sr O Sr Sr Sr Sr O Sr Sr O O Sr", "tags": "1010111001001001011010101001001001000011101110100000010011100111011000101121211111112112222112121211112112212112222211111121211111112111122111111111111111111111", "positions_angstrom": [[3.604, 1.376, 10.308], [4.858, 1.587, 7.935], [5.162, 7.005, 9.88], [4.294, 5.002, 7.013], [9.962, 1.373, 11.091], [2.562, 1.518, 11.549], [2.544, 10.033, 13.809], [9.667, 4.363, 6.418], [8.791, 8.791, 8.561], [8.592, 5.347, 10.653], [9.619, 6.216, 8.081], [8.195, 3.984, 7.039], [4.291, 6.147, 10.927], [8.882, 0.385, 5.467], [7.023, 5.058, 6.682], [0.533, 5.559, 11.844], [2.601, 3.229, 6.202], [5.305, 1.051, 16.519], [9.325, 2.844, 10.962], [2.325, 1.642, 6.303], [3.727, 10.296, 14.896], [7.65, 1.052, 6.312], [2.201, 8.484, 13.399], [9.894, 7.629, 8.818], [5.578, 6.683, 14.907], [5.708, 5.776, 7.27], [1.197, 8.036, 6.542], [1.2, 0.227, 14.43], [0.794, 8.129, 8.139], [0.125, 5.529, 6.987], [9.216, 4.808, 14.29], [8.999, 10.402, 8.567], [2.305, 1.253, 7.906], [5.343, 4.03, 14.697], [0.942, 1.291, 5.56], [7.701, 0.554, 7.864], [5.988, 5.991, 8.858], [3.509, 1.893, 8.812], [6.018, 8.131, 10.615], [6.193, 0.412, 13.913], [5.135, 5.308, 15.631], [0.524, 9.231, 5.689], [9.308, 6.393, 14.242], [5.389, 0.036, 15.236], [9.961, 2.154, 14.52], [8.339, 3.732, 8.635], [1.976, 7.163, 14.408], [3.242, 3.494, 8.822], [4.696, 9.592, 7.378], [5.389, 7.23, 6.609], [7.774, 2.646, 6.26], [4.857, 0.524, 6.677], [4.173, 8.086, 7.286], [6.815, 3.491, 11.134], [3.883, 7.493, 8.78], [3.593, 0.827, 5.694], [8.131, 3.822, 10.294], [2.887, 0.155, 12.372], [9.67, 6.231, 11.426], [1.544, 5.079, 7.647], [6.196, 0.616, 5.779], [9.202, 0.367, 10.08], [2.686, 5.952, 13.687], [10.118, 7.484, 10.415], [0.556, 6.672, 5.921], [1.056, 1.417, 10.911], [8.393, 7.25, 15.257], [10.387, 0.167, 6.046], [2.803, 8.039, 6.426], [2.924, 4.26, 7.417], [10.087, 0.595, 14.107], [10.269, 0.291, 7.657], [5.075, 2.697, 21.212], [8.427, 1.103, 21.698], [6.09, 4.472, 22.71], [5.141, 7.437, 18.077], [1.816, 6.218, 23.687], [5.098, 6.238, 21.154], [7.791, 2.764, 16.137], [1.304, 6.422, 20.179], [5.624, 5.59, 19.029], [2.675, 4.252, 17.662], [0.469, 0.743, 20.468], [8.459, 7.883, 21.748], [9.501, 0.969, 23.464], [6.237, 5.338, 16.959], [9.437, 2.737, 19.865], [6.089, 0.971, 22.717], [8.287, 2.719, 23.811], [3.145, 7.97, 23.648], [6.978, 6.224, 22.092], [9.948, 1.308, 17.576], [0.344, 6.909, 14.577], [1.816, 9.715, 23.69], [4.048, 7.982, 21.796], [6.979, 2.72, 22.092], [0.929, 2.685, 20.435], [8.285, 6.213, 23.807], [7.361, 6.306, 20.005], [0.524, 8.155, 20.671], [2.222, 9.372, 17.906], [2.319, 7.82, 15.835], [9.502, 4.47, 23.452], [3.283, 0.594, 19.828], [6.354, 2.695, 17.441], [3.141, 0.967, 23.638], [0.064, 2.711, 22.748], [1.418, 3.476, 16.242], [6.979, 9.721, 22.095], [8.394, 4.45, 21.704], [2.62, 6.172, 21.831], [8.284, 9.715, 23.817], [0.063, 6.217, 22.751], [0.063, 9.715, 22.76], [6.088, 7.971, 22.718], [0.776, 4.464, 24.524], [4.105, 4.438, 21.757], [4.051, 0.933, 21.685], [6.768, 7.442, 16.411], [8.898, 4.679, 19.54], [3.129, 7.554, 17.642], [1.84, 2.8, 18.76], [9.501, 7.97, 23.46], [8.932, 8.086, 19.708], [3.143, 4.471, 23.636], [3.037, 7.884, 19.883], [4.355, 3.217, 17.498], [2.621, 9.667, 21.843], [10.053, 9.543, 18.86], [9.379, 4.404, 17.675], [9.834, 2.919, 16.509], [5.097, 9.674, 21.16], [0.775, 0.97, 24.534], [9.023, 0.806, 19.387], [7.949, 8.112, 17.895], [9.91, 6.423, 19.247], [0.488, 4.632, 20.58], [1.814, 2.716, 23.685], [0.774, 7.964, 24.532], [3.737, 5.626, 16.48], [1.66, 9.704, 19.866], [3.83, 4.804, 19.624], [6.841, 3.966, 19.129], [2.568, 2.766, 21.77], [8.929, 6.984, 12.712], [9.641, 0.632, 12.507], [7.663, 9.717, 20.161], [7.177, 1.325, 18.631], [4.683, 4.312, 12.268], [2.759, 2.833, 12.403], [1.111, 4.061, 13.713], [2.238, 7.164, 11.171], [7.522, 2.875, 13.783], [10.168, 8.794, 16.513], [9.175, 9.999, 14.762], [7.229, 9.042, 12.526], [2.773, 1.168, 17.083], [5.922, 9.182, 15.987], [1.867, 6.129, 18.231], [5.742, 9.894, 18.646]]}, "structure_after_r2SCAN": {"cell_angstrom": [10.5, 10.5, 30.0], "elements": "O O Si O Si Si Si O O O O Si O O O O O O O Si O Si O Si O Si Si O O Si O Si O O O O O Si O O Si O Si Si O O Si O O O O Si Si O O O Si O Si O O O O O O O O Si O Si Si O O O O O Hf O O Hf Hf Hf O O Hf O O O O O Hf O O Hf Hf Hf Hf O O O O O Hf O Hf O O O Hf O O O O O O O Hf Hf Hf Hf Hf O Hf Hf O O O O O O Hf O O Hf O O O Hf O O Hf O O O O O O O Sr O Sr Sr Sr Sr O Sr Sr O O Sr", "tags": "1010111001001001011010101001001001000011101110100000010011100111011000101121211111112112222112121211112112212112222211111121211111112111122111111111111111111111", "positions_angstrom": [[3.638, 1.328, 10.294], [4.858, 1.587, 7.935], [5.136, 6.942, 9.903], [4.294, 5.002, 7.013], [10.03, 1.395, 10.997], [2.508, 1.408, 11.464], [2.417, 9.785, 13.622], [9.667, 4.363, 6.418], [8.791, 8.791, 8.561], [8.59, 5.312, 10.615], [9.619, 6.216, 8.081], [8.195, 3.984, 7.039], [4.183, 6.054, 10.847], [8.882, 0.385, 5.467], [7.023, 5.058, 6.682], [0.584, 5.504, 11.719], [2.601, 3.229, 6.202], [5.165, 0.739, 16.362], [9.27, 2.815, 11.027], [2.325, 1.642, 6.303], [3.69, 10.081, 14.577], [7.65, 1.052, 6.312], [2.105, 8.225, 13.213], [9.894, 7.629, 8.818], [5.505, 6.408, 14.698], [5.708, 5.776, 7.27], [1.197, 8.036, 6.542], [1.137, -0.066, 14.426], [0.794, 8.129, 8.139], [0.125, 5.529, 6.987], [9.167, 4.569, 14.201], [8.999, 10.402, 8.567], [2.305, 1.253, 7.906], [5.232, 3.758, 14.622], [0.942, 1.291, 5.56], [7.701, 0.554, 7.864], [5.988, 5.991, 8.858], [3.509, 1.893, 8.812], [5.974, 8.014, 10.717], [6.126, 0.414, 13.731], [5.032, 5.079, 15.49], [0.524, 9.231, 5.689], [9.29, 6.151, 14.19], [5.312, -0.128, 14.985], [9.865, 1.905, 14.394], [8.339, 3.732, 8.635], [1.952, 6.92, 14.265], [3.242, 3.494, 8.822], [4.696, 9.592, 7.378], [5.389, 7.23, 6.609], [7.774, 2.646, 6.26], [4.857, 0.524, 6.677], [4.173, 8.086, 7.286], [6.762, 3.478, 11.088], [3.883, 7.493, 8.78], [3.593, 0.827, 5.694], [8.1, 3.798, 10.287], [2.545, -0.071, 12.15], [9.692, 6.163, 11.381], [1.544, 5.079, 7.647], [6.196, 0.616, 5.779], [9.195, 0.419, 10.039], [2.692, 5.673, 13.648], [10.094, 7.465, 10.408], [0.556, 6.672, 5.921], [1.089, 1.584, 10.656], [8.358, 6.998, 15.199], [10.387, 0.167, 6.046], [2.803, 8.039, 6.426], [2.924, 4.26, 7.417], [10.073, 0.372, 13.946], [10.269, 0.291, 7.657], [4.887, 2.473, 21.006], [8.24, 0.893, 21.483], [5.906, 4.248, 22.495], [5.016, 7.271, 17.846], [1.631, 5.995, 23.472], [4.919, 6.012, 20.946], [7.645, 2.525, 15.948], [1.123, 6.196, 19.961], [5.464, 5.378, 18.826], [2.522, 4.02, 17.468], [0.292, 0.526, 20.283], [8.272, 7.656, 21.536], [9.316, 0.746, 23.25], [6.14, 5.135, 16.796], [9.261, 2.518, 19.65], [5.904, 0.748, 22.503], [8.102, 2.496, 23.597], [2.96, 7.746, 23.434], [6.794, 6.0, 21.877], [9.802, 1.086, 17.37], [0.335, 6.633, 14.534], [1.631, 9.492, 23.476], [3.865, 7.758, 21.587], [6.794, 2.497, 21.878], [0.752, 2.469, 20.226], [8.1, 5.99, 23.592], [7.179, 6.096, 19.789], [0.358, 7.93, 20.481], [2.033, 9.141, 17.709], [2.345, 7.66, 15.637], [9.318, 4.246, 23.237], [3.109, 0.368, 19.625], [6.189, 2.466, 17.226], [2.956, 0.744, 23.423], [-0.121, 2.488, 22.534], [1.267, 3.263, 16.054], [6.794, 9.498, 21.88], [8.206, 4.23, 21.49], [2.438, 5.945, 21.619], [8.099, 9.492, 23.603], [-0.122, 5.994, 22.536], [-0.122, 9.492, 22.545], [5.903, 7.748, 22.504], [0.591, 4.241, 24.31], [3.923, 4.213, 21.551], [3.863, 0.709, 21.48], [6.649, 7.242, 16.22], [8.723, 4.461, 19.331], [2.99, 7.326, 17.481], [1.681, 2.573, 18.565], [9.316, 7.746, 23.246], [8.759, 7.874, 19.507], [2.958, 4.248, 23.422], [2.876, 7.66, 19.677], [4.18, 2.949, 17.285], [2.442, 9.442, 21.635], [9.894, 9.326, 18.666], [9.199, 4.204, 17.478], [9.678, 2.716, 16.321], [4.919, 9.449, 20.949], [0.591, 0.746, 24.319], [8.856, 0.593, 19.177], [7.755, 7.971, 17.713], [9.732, 6.214, 19.047], [0.304, 4.414, 20.379], [1.63, 2.493, 23.47], [0.59, 7.74, 24.317], [3.66, 5.418, 16.38], [1.478, 9.491, 19.666], [3.662, 4.593, 19.406], [6.649, 3.738, 18.934], [2.388, 2.541, 21.56], [8.948, 6.822, 12.699], [9.977, 0.504, 12.333], [7.494, 9.507, 19.968], [7.018, 1.11, 18.426], [4.544, 4.256, 12.251], [2.755, 2.585, 12.479], [1.02, 3.867, 13.561], [2.183, 7.194, 10.877], [7.399, 2.661, 13.577], [10.07, 8.64, 16.325], [9.082, 9.745, 14.425], [7.132, 8.771, 12.746], [2.589, 0.93, 16.828], [5.958, 8.956, 15.499], [1.688, 5.908, 18.012], [5.573, 9.688, 18.471]]}, "run_times": ["melt and quench of 2 cells with the learned potential PET-MAD, 64 runs (160 atoms): 2,060 to 5,392 s each on 4 vCPUs (AMD EPYC, Intel Xeon).", "r²SCAN relaxation, 127 runs (160 atoms): 83 to 706 s each on 16 vCPUs (AMD EPYC, Intel Xeon).", "HSE06 single point, 4 runs (160 atoms): 406 to 810 s each on 16 vCPUs (AMD EPYC, Intel Xeon)."]}